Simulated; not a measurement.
{"formula": "PrMgRh", "space_group": "Pnma", "property": "orbital make-up of the electronic states", "method": {"name": "r²SCAN, with Löwdin's projections of the states", "program": "our DFT code", "known_error": "In our tests on 61 crystals, our DFT code and VASP agreed within 0.05 eV on a centre and 1 point on a share nine times in ten, but another choice of orbitals often changes a share by 10 to 60% of itself, and typically moves a centre by 0.1 eV, or by 0.3 for an early metal's d and 0.7 for a metal's p."}, "notes": ["Our DFT code projects the states on free atoms' orbitals, made orthogonal by Löwdin's method, and our own script averages over energy, so counts and shares are approximate.", "A shell's centre is the mean energy of the middle 80% of its filled states, over all its element's atoms, and its marks are the means around their 10% and 90% points. Its count includes its share of the bonds, so a formally empty shell has one too.", "Energies are from the Fermi level, and states are counted down to −12 eV, or −17 for Pr 5d. A shell may have gaps between its marks, so its centre is a mean and needn't be a level. Weight in a distant band can pull a mark far out, and the centre too.", "Densities of states are of both spins, and are converged to about 5%, except beside narrow peaks and in dips. Those at the Fermi level are averaged over about 0.1 eV, so beside a steep edge they take in its tail.", "The rest of the states lies in shells that aren't named, such as most elements' outer s, or in no orbital, as between the atoms. Most metals' empty p shells aren't projected on, so their neighbours' counts and shares take in part of that weight.", "The d shell of Pr is wide enough to take in part of the neighbours' states, so its weight in the filled states and at the Fermi level can be too high.", "The remaining notes are on the crystal's structure and ground state.", "Pr is calculated as trivalent, with its 4f electrons held in the core, so their moment and levels are left out. Its PAW file is pslibrary's, regenerated with an added f projector that was set by agreement with VASP."], "caution": "The crystal's structure or ground state is in some doubt; see the notes after the results.", "structure": {"cell": {"a": 7.263, "b": 4.197, "c": 8.719}, "sites": [["Pr", "4c", 0.0376, 0.25, 0.1795], ["Mg", "4c", 0.1326, 0.25, 0.5566], ["Rh", "4c", 0.2544, 0.25, 0.8749]], "relaxed_in": "r²SCAN", "starting_structure": "a measured one from the Crystallography Open Database"}, "values": {"filled_shells": {"Pr 5d": {"electrons_per_atom": 2.4, "centre_eV": -2.16, "lower_mark_eV": -3.7, "upper_mark_eV": -0.4}, "Rh 4d": {"electrons_per_atom": 8.7, "centre_eV": -2.21, "lower_mark_eV": -3.1, "upper_mark_eV": -1.5}}, "states_at_the_fermi_level_per_eV_per_atom": 0.48, "mean_states_per_eV_per_atom_in_ranges_from_the_fermi_level": {"−1.5 to 0 eV": 0.44, "−0.3 to 0 eV": 0.45, "0 to 0.3 eV": 0.59, "0 to 1.5 eV": 0.72}, "shares_at_the_fermi_level_percent": {"Pr 5d": 49, "Rh 4d": 17, "the rest": 35}, "states_at_the_fermi_level_per_eV_per_atom_of_its_element": {"Pr 5d": 0.7, "Rh 4d": 0.24}}, "ground_state": {"method": "r²SCAN", "program": "our DFT code", "energy_above_hull_meV_per_atom": 0, "magnetic_order_without_4f_moments": "none"}, "notes_on_the_results": {"notes": ["Within 1.5 eV of the Fermi level the density of states, per eV and atom and averaged over about 0.1 eV, is highest (0.93) at +1.25 eV. Within 1.5 eV of the Fermi level it is lowest (0.34) at −1.40 eV.", "The remaining notes are on the crystal's structure and ground state.", "Only estimates put some other structures of this formula higher, so one may still be lower. They rest partly on a stored DFT result in our DFT code's r²SCAN+rVV10, shifted by a fit to the scale of our DFT code's r²SCAN, and partly on a structure that a learned potential relaxed, and DFT didn't."]}, "run_times": {"this_property": ["Our DFT code, r²SCAN single point with density of states (12 atoms, 180 k-points, 1,152-point k-mesh for the density of states): 42 s on 16 vCPUs (AMD EPYC)."]}}